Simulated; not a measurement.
{"formula": "NbPtZn", "space_group": "P6_3/mmc", "property": "relaxed structure and formation energy", "method": {"name": "r²SCAN", "program": "our DFT code", "known_error": "On alloys and other crystals with few anions or none in our tests, it missed measured formation enthalpies by 0.05 eV per atom and volumes by 1.5% on average. Its competing phases and elements may have used any of our builds. Put on one zero, their energies agreed within 0.13 meV per atom in nine of ten, but about one magnetic run in fifty ended in another state."}, "notes": ["A learned potential took the relaxation's first steps, and DFT finished it. No distortion of lower symmetry was looked for, except any that an order of spins or orbitals brings, so the crystal may be unstable against one.", "The values with spin–orbit coupling rest on a further run, with no atom moved. All the others leave it out. In our tests on six compounds, our DFT code and VASP differed by 0.01 eV per atom on average in the coupling's effect on the formation energy.", "The hull is built from a list of measured and predicted phases of these elements, in the same method. Most of those were relaxed by a learned potential and then loosely by DFT, which in a few left the potential's cell as it was.", "In our tests the cohesive energies of 22 transition metals missed by 0.4 eV per atom on average, and a compound carries its elements' errors in proportion.", "The states at the Fermi level are averaged over about 0.1 eV.", "The formation energy is relative to bcc Nb, fcc Pt and hcp Zn."], "caution": "Some of these results are doubtful; see the notes after them.", "values": {"formation_energy_eV_per_atom": -0.589, "energy_above_hull_meV_per_atom": 0, "cohesive_energy_eV_per_atom": 5.12, "band_gap_eV": 0.0, "states_at_fermi_level_per_eV_per_atom": 0.38, "unenhanced_sommerfeld_coefficient_mJ_per_K2_per_mol_of_atoms": 0.89, "density_g_per_cm3": 12.81, "volume_Å3_per_atom": 15.27, "magnetic_order": "none", "formation_energy_with_spin_orbit_eV_per_atom": -0.579, "band_gap_with_spin_orbit_eV": 0.0, "states_at_fermi_level_with_spin_orbit_per_eV_per_atom": 0.38, "dimensions_of_bonding": 3, "is_polar": false, "nearest_neighbours_Å": {"Pt–Zn": 2.58, "Nb–Nb": 2.65}, "neighbours": {"Nb": "2 Nb at 2.65 Å, 6 Pt at 2.90 Å and 6 Zn at 2.90 Å", "Pt": "5 Zn (3 at 2.58 and 2 at 2.65 Å) and 6 Nb at 2.90 Å", "Zn": "5 Pt (3 at 2.58 and 2 at 2.65 Å) and 6 Nb at 2.90 Å"}, "shortest_distances_of_other_pairs_Å": {"Pt–Pt": 3.7, "Zn–Zn": 3.7}, "lowest_mixture_of_other_formulas": [{"formula": "NbPt2Zn", "space_group": "P4/mmm", "share_of_atoms": 0.444, "formation_energy_eV_per_atom": -0.706, "structure_is_from": "OQMD"}, {"formula": "NbZn2", "space_group": "P6_3/mmc", "share_of_atoms": 0.333, "formation_energy_eV_per_atom": -0.232, "structure_is_from": "the Materials Project"}, {"formula": "NbPt", "space_group": "P4/mmm", "share_of_atoms": 0.222, "formation_energy_eV_per_atom": -0.71, "structure_is_by_analogy": true}], "energy_above_that_mixture_meV_per_atom": -40}, "structure": {"cell": {"a": 4.471, "c": 5.293}, "sites": [["Nb", "2a", 0, 0, 0], ["Pt", "2c", "1/3", "2/3", 0.25], ["Zn", "2d", "1/3", "2/3", 0.75]], "relaxed_in": "r²SCAN", "before_relaxation": {"source": "a guess, made by putting other elements into another crystal's structure, and relaxing or resizing it with learned potentials", "space_group": "P6_3/mmc", "cell": {"a": 4.44, "c": 5.383}, "sites": [["Nb", "2a", 0, 0, 0], ["Pt", "2c", "1/3", "2/3", 0.25], ["Zn", "2d", "1/3", "2/3", 0.75]]}}, "notes_on_the_results": {"notes": ["Learned potentials relaxed some other structures of this formula and put them higher, and DFT didn't calculate them, so one may still be lower. The nearest is in space group Immm, and is estimated to lie about 25 meV per atom higher.", "The relaxed crystal is itself among the listed phases, one built by analogy with a form of LuPtZn.", "No lower state came from starting with parallel spins."]}, "run_times": {"relaxation_and_ground_state": ["The learned potential PET-MAD, first guess at the structure, which DFT may not use (6 atoms): 13 s on 4 vCPUs (AMD EPYC).", "Our DFT code, r²SCAN single point, 5 runs (6 atoms): from 7 s (448 k-points, light settings) to 11 s (1,210 k-points) on 4 vCPUs (AMD EPYC), summing to 44 s.", "Our DFT code, r²SCAN relaxation (6 atoms, 567 k-points, 5 steps): 12 s on 4 vCPUs (AMD EPYC).", "Our DFT code, r²SCAN relaxation (6 atoms, 1,210 k-points, 5 steps): 8 s on 16 vCPUs (AMD EPYC).", "Our DFT code, r²SCAN single point with band energies (6 atoms, 648 k-points, bands at 209 k-points): 13 s on 4 vCPUs (AMD EPYC).", "Our DFT code, r²SCAN single point with density of states (6 atoms, 294 k-points, 2,352-point k-mesh for the density of states): 8 s on 4 vCPUs (AMD EPYC).", "Our DFT code, r²SCAN+SOC single point with density of states (6 atoms, 294 k-points, 2,352-point k-mesh for the density of states): 12 s on 16 vCPUs (AMD EPYC).", "Together these used 11 vCPU-minutes."]}}